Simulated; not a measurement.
{"step": "H2* + O* → OH* + H*", "face": "Mo(111)", "about": "Part of a network of reactions for the thermal atomic layer deposition of Mo on itself. The slab was cut from the crystal at rev-vdW-DF2's lattice (a = 3.149 Å), and is 9.7 Å thick, with its lowest 50% of atoms held. In rev-vdW-DF2 its surface energy is 8% above that of the lowest face that was tried, (110). In rev-vdW-DF2's tests of this slab with Cl, CO and an adatom, a finer k-mesh than the energies' moved an energy of adsorption by up to 0.03 eV (1.5%), a wider cell (where the site was the same) by 0.010 eV (0.6%), and more held layers by 0.06 eV (3.7%), where the percentages are of those energies' mean size.", "method": "Plane-wave PAW DFT in our DFT code. rev-vdW-DF2 made the structures and vibrations, from starts that learned potentials proposed, and r²SCAN+rVV10, optB88-vdW and RPBE are single points on those structures. optB88-vdW is close kin to rev-vdW-DF2, so their agreement shows little, and RPBE has no dispersion, so it binds large fragments too weakly. A star marks what is adsorbed. Each fragment is alone in its cell on a clean face, where a film that grows is crowded and rough. Energies are electronic, with no zero-point energy unless they say so. The slab is Mo84, with its lowest 42 atoms held, in a cell of 1.20 nm² by 25 Å, with a dipole correction. Its k-mesh is 2×2 shifted for structures and 3×3 shifted for energies, which are extrapolated from a Gaussian smearing of 0.2 eV. Each energy had a search for lower electronic states. rev-vdW-DF2's also tested for a magnet, and the other methods have spin only where it found one. Wavenumbers are with the slab held still, so by the reduced mass the stretch of a bond to one of its atoms is too low, by up to about half where that atom is much the lighter. Reactants and products are each at their lowest found, and apart, from runs that aren't among those timed here. For a metal complex that any cycle doses, a whole silane, H2, O2, O3 and N2O, that is only among the forms in which it lands from the gas. Atoms count as bonded within 1.22 times the sum of their covalent radii plus 0.1 Å, and hollows of different stacking aren't told apart.", "search": "The learned potential PET-MAD began 18 scans and 40 guesses with the bonds half made, and refined the lowest, which it also tried at 24 other places. Another learned potential climbed from 32 copies of the lowest tops. DFT tried 2 of the lowest paths, and a lower one may exist. Moves between sites and conformers are taken to be faster than the step. One calculator jumped between all these structures, which is the likely cause of any warning on its trajectory's energy.", "known_errors": ["Against 15 barriers of small molecules on Ru, Rh, Ir and NiAl, derived from measurements (three are those of functionals that match molecular beams, one of them RPBE), the mean absolute error was 0.41 eV (46% of the mean size) in rev-vdW-DF2, 0.50 (55%) in r²SCAN+rVV10, 0.35 (39%) in optB88-vdW and 0.16 (18%) in RPBE. On average rev-vdW-DF2 put the 7 from the gas 0.56 eV (77%) too low, the 5 splittings on the surface 0.29 eV (31%) too low and the 3 recombinations 0.28 eV (22%) too high. In rev-vdW-DF2, 29 differences between them of over 0.2 eV (0.87 on average) were 58% off, and 86% had the right sign. So rev-vdW-DF2 missed our pass mark (0.2 eV and 25%, with differences under 50% off and 85% right in sign). RPBE met it. Trends between faces are barely tested. No measured case had a halogen, a precursor or a large ligand, or was on Mo or a silicide.", "A random 162 steps were searched again on PET-MAD alone, about three times as hard and from another seed. In rev-vdW-DF2 its top was over 0.1 eV lower (about 14% of a typical barrier) in 24, and that much higher in 11. Only 10 of the lower ones were converged saddles that lead to the products, and those were at most 0.5 eV lower.", "As a test of the program alone, VASP made r²SCAN+rVV10 single points on the same structures for 1099 steps of smaller fragments without spin. Its barriers differed from our DFT code's by a mean 0.004 eV (0.6% of their mean size), and by at most 0.03."], "outcome": "The top is a saddle that was converged on DFT's forces, with a negative curvature along its mode. DFT relaxations from its two sides gave the structures before and after it. Those could stop at 0.05 eV/Å, so either may be a shelf and no true minimum.", "top_above_the_reactants_eV": {"rev-vdW-DF2": 0.48, "r²SCAN+rVV10": 0.49, "optB88-vdW": 0.46, "RPBE": 0.29, "range": "0.20 eV, 47% of their mean size (0.03 eV without RPBE)"}, "reaction_energy_eV": {"rev-vdW-DF2": -0.28, "r²SCAN+rVV10": -0.41, "optB88-vdW": -0.3, "RPBE": -0.5, "range": "0.22 eV, 59% of their mean size (0.13 eV without RPBE)", "signs": "agree"}, "rates": {"about": "By transition-state theory, at kT/h over the highest in free energy of the top and the two sides, with no tunnelling, diffusion or count of equivalent paths. Where two fragments meet, a constant is per site, and is to be multiplied by both coverages. The adsorbate's atoms vibrate harmonically on a rigid slab, with imaginary modes and those under 50 cm⁻¹ raised to that, which understates the entropy of what is loosely bound.", "°C": [200, 300, 400], "forward": {"rev-vdW-DF2_zero_point_change_to_the_top_eV": -0.04, "rev-vdW-DF2_prefactor_over_the_top_at_300_°C_per_s": "3.3e+12", "log10_rate_constant_per_s": {"rev-vdW-DF2": [7.8, 8.7, 9.2], "r²SCAN+rVV10": [7.7, 8.6, 9.1], "optB88-vdW": [8.1, 8.8, 9.4], "RPBE": [9.8, 10.3, 10.6], "range": [2.1, 1.7, 1.5], "range_without_RPBE": [0.4, 0.2, 0.3]}}, "backward": {"rev-vdW-DF2_zero_point_change_to_the_top_eV": -0.12, "rev-vdW-DF2_prefactor_over_the_top_at_300_°C_per_s": "3.7e+12", "log10_rate_constant_per_s": {"rev-vdW-DF2": [5.7, 6.9, 7.8], "r²SCAN+rVV10": [4.2, 5.7, 6.7], "optB88-vdW": [5.7, 6.9, 7.8], "RPBE": [5.3, 6.6, 7.5], "range": [1.5, 1.2, 1.1], "range_without_RPBE": [1.5, 1.2, 1.1]}}}, "in_rev-vdW-DF2": {"apart": {"H2*": "H to 1 Mo (×2)", "O*": "O to 4 Mo", "H*": "H to 2 Mo", "OH*": "O to 2 Mo"}, "along_the_path": {"before": {"eV_against_the_top_on_the_structures_mesh": -0.27, "parting_H1–H2_Å": 0.8, "forming_H1–O3_Å": 2.12, "bonded": "H to 1 Mo (×2); O to 2 Mo"}, "top": {"eV_against_the_top_on_the_structures_mesh": 0.0, "parting_H1–H2_Å": 0.98, "forming_H1–O3_Å": 1.3, "bonded": "H to 1 Mo; O to 2 Mo"}, "after": {"eV_against_the_top_on_the_structures_mesh": -0.6, "parting_H1–H2_Å": 2.97, "forming_H1–O3_Å": 0.97, "bonded": "H to 3 Mo; O to 2 Mo"}}, "at_the_top": {"bonds_to_the_slab_Å": {"H2–Mo(s)": [1.92], "O3–Mo(s)": [2.0, 2.07]}, "own_bonds_Å": {"H1–H2": 0.98}, "bader_charge_e": -1.08, "bader_charges_e": {"H1": 0.37, "H2": -0.38, "O3": -1.08}, "work_function_eV": {"clean": 4.27, "with_it": 4.43}, "d_band_centre_of_the_bonded_atoms_when_clean_eV": -0.13, "largest_move_of_a_slab_atom_Å": 0.12, "wavenumbers_cm-1": "1069i 173 294 308 538 819 1050 1420 1592", "structure_Å": "H1 0.00 0.00 1.53; H2 0.50 0.82 1.75; O3 -0.71 -1.03 1.21; Mo(s) 0.68 1.77 0.09; Mo(s) -1.07 -0.22 -0.65; Mo(s) -0.22 -2.61 0.09"}}, "run_times": ["a search for a fragment's poses with the learned potential PET-MAD (86 atoms): 162 s on 16 vCPUs (AMD EPYC).", "a search for a step's saddles with the learned potential PET-MAD (87 atoms): 1,378 s on 16 vCPUs (Intel Xeon).", "rev-vdW-DF2 search for a saddle and its ends in our DFT code, with the learned potential PET-MAD choosing the steps (87 atoms): 976 s on 16 vCPUs (AMD EPYC).", "rev-vdW-DF2 relaxation of a slab in our DFT code (84 atoms): 71 s on 16 vCPUs (Intel Xeon).", "rev-vdW-DF2 single point on a slab in our DFT code, with a search for lower electronic states, 3 runs (84 to 87 atoms): 55 to 929 s each on 16 vCPUs (AMD EPYC, Intel Xeon).", "r²SCAN+rVV10 single point on a slab in our DFT code, with a search for lower electronic states, 2 runs (84 to 87 atoms): 183 to 726 s each on 16 vCPUs (AMD EPYC, Intel Xeon).", "optB88-vdW single point on a slab in our DFT code, with a search for lower electronic states, 2 runs (84 to 87 atoms): 73 to 81 s each on 16 vCPUs (AMD EPYC, Intel Xeon).", "RPBE single point on a slab in our DFT code, with a search for lower electronic states, 2 runs (84 to 87 atoms): 143 to 168 s each on 16 vCPUs (Intel Xeon).", "searches for saddles and their ends with a learned potential, and not DFT (87 atoms): 21 s on one shared H100.", "rev-vdW-DF2 force constants of an adsorbate by finite differences in our DFT code (87 atoms): 342 s on 16 vCPUs (AMD EPYC)."]}